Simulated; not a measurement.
{"property": "how strain changes a hop's barrier", "host": "4H-SiC", "formula": "SiC", "defect": "an interstitial As", "symbol": "As_i", "method": "Plane-wave PAW DFT, in a supercell of 160 sites with one k-point away from Γ, Gaussian smearing of 0.01 eV and no symmetry, at 0 K and without vibrations, dispersion or spin–orbit coupling. The starts are the lowest form and the highest saddle of the lowest path for long-range travel that a search with elastic bands had found in r²SCAN, without strain and with an older build. r²SCAN relaxed the atoms to 0.005 eV/Å without strain, and to 0.01 at each strain of the series. The saddle, to twice those forces, came from a minimum-mode search that tested its curvature and order once but not its ends, and was mostly followed by relaxations across that mode and our own Newton steps along it. HSE06 and PBEsol each moved the atoms again, without strain. Each method has its own lattice and elastic constants, and its cutoff's middle is 450 eV in r²SCAN, 390 eV in HSE06 and 390 eV in PBEsol. Each relaxed cell was searched for lower electronic states. A strained one starts from the unstrained structure and magnetic order, so another form may come lower under strain. Dipoles come from the stress less the perfect supercell's, averaged over the defect's own symmetry. Charged formation energies have Kumagai and Oba's correction, with r²SCAN's static permittivity and its slope in the strain. Their dipoles take the band edge's own slope, in place of the program's estimated offset. A barrier is a plain difference of energies.", "known_error": "This kind missed its check against measurements. The main methods missed five measured migration volumes, all small, by 93% of their mean size on average. Only one was in a host with a gap, germanium, where r²SCAN has the right sign but over twice the size. No saddle's anisotropy was checked. A migration volume can depend on the supercell's size, mostly in oxides and Ge. In r²SCAN a larger supercell changed 13 of 77 migration volumes by over 10% and 0.5 Å³, with a median of 19% among those. Ten of them were among the 32 in oxides, and two among the five in Ge.", "definitions": "Strain and stress are positive in tension. The conventional cell's a lies along x and its b in the plane of x and y, and tensors are listed as xx, yy, zz, yz, xz and xy. The elastic dipole is minus the formation energy's slope in the strain, with the atoms' chemical potentials fixed. The relaxation volume is that energy's slope in the pressure, where 1 Å³ is 6.24 meV/GPa. It's the crystal's change of volume at a fixed number of sites. An atom's listed neighbours are only its nearest, and may leave out bonds that are over about a tenth longer. A charged defect's values depend on where its electrons go, and have the Fermi level tied to the valence band's top unless they name the conduction band. Where a strain splits either edge, dipoles and slopes take its mean. The barrier is the saddle's energy over the lowest form's, which needn't lie beside it, and leaves out the defect's formation. The migration dipole is the saddle's less the mean over the lowest form's orientations, and a positive migration volume means that pressure raises the barrier. Under biaxial strain the crystal is a film on the named plane with a free face, and under uniaxial stress a bar along the named direction with free sides, both by linear elasticity. Slopes are for the printed orientation under each equivalent plane or direction. The series takes at each sign the one that lowers the energy most, as if the defect could turn, and does so for the form and the saddle separately, so it gives the easiest copy of this hop, which needn't be enough for long-range travel. The barrier's slopes hold only while a strain splits the lowest form's orientations by less than kT.", "notes": ["In its lowest form the added As has taken a site of C, and the lattice nearby has made room for the C that it ousted.", "This charge needn't be the stable one at a given Fermi level.", "The series changes the barrier by more than the margin at which the search met another form. No such rival was strained, so at the larger strains this needn't be the barrier to travel.", "Without strain, one such path runs only within one plane, or any equivalent one, and the search found none as low that spreads further."], "host_crystal": {"space_group": "P6_3mc", "a_b_c_Å": {"r²SCAN": [3.078, 3.078, 10.077], "HSE06": [3.073, 3.073, 10.056], "PBEsol": [3.078, 3.078, 10.075]}, "volume_per_atom_Å3": {"r²SCAN": 10.33, "HSE06": 10.28, "PBEsol": 10.33}, "bulk_modulus_GPa": {"r²SCAN": 227, "HSE06": 233, "PBEsol": 222}, "elastic_constants_in_r²SCAN_GPa": {"C11": 524, "C12": 108, "C13": 51, "C33": 573, "C44": 172, "C66": 208}, "band_gap_eV": {"r²SCAN": 2.61, "HSE06": 3.15, "PBEsol": 2.12}, "gap_under_pressure_meV_per_GPa": {"r²SCAN": 2.2, "HSE06": 2.4, "PBEsol": 1.1}}, "lowest_form": {"charge": 3, "net_spin_μB": 0, "structure_in_r²SCAN": {"point_group_within_0.1_Å": "1", "in_words": "One As has 4 Si at 2.19 to 2.23 Å, and lies on a site of C, which in the perfect crystal has 4 neighbours at a mean 1.89 Å. One C has 1 C at 1.27 Å and 2 Si at 1.89 to 1.90 Å, and lies 0.63 Å from a site of C, which in the perfect crystal has 4 neighbours at a mean 1.89 Å. One C has 1 C at 1.27 Å and 2 Si at 1.84 Å, and lies 0.64 Å from a site of C, which in the perfect crystal has 4 neighbours at a mean 1.89 Å. The host's other largest moves are Si by 0.44 Å, Si by 0.37 Å, Si by 0.36 Å and Si by 0.34 Å.", "nearest_atoms_Å": ["C 0.95 0.51 -0.35", "C 1.09 -0.52 0.38", "As -2.05 0.01 -0.03", "Si -0.51 -1.25 0.91", "Si 2.79 -1.08 0.80", "Si 0.97 2.08 0.70", "Si 0.97 0.07 -2.20", "Si -2.10 2.06 0.77", "Si -2.11 -0.01 -2.23", "Si -3.86 -1.02 0.75"]}, "Bader_charges_and_volumes_in_r²SCAN": "As -2.00 e and 22.7 Å³; C -0.99 e and 10.9 Å³; C -1.12 e and 10.9 Å³; the perfect host's C -2.89 e and 16.4 Å³; the perfect host's Si +2.89 e and 4.2 Å³", "elastic_dipole_eV": {"r²SCAN": [36.7, 47.8, 29.7, -2.7, 1.2, -1.9], "HSE06": [36.7, 47.4, 30.1, -2.6, 1.2, -1.9], "PBEsol": [35.8, 46.1, 27.9, -2.3, 1.3, -2.0]}, "relaxation_volume_Å3": {"r²SCAN": 26.9, "HSE06": 26.2, "PBEsol": 26.4}, "relaxation_volume_with_the_Fermi_level_at_the_conduction_band_Å3": {"r²SCAN": 27.9, "HSE06": 27.3, "PBEsol": 26.9}}, "saddle": {"charge": 3, "net_spin_μB": 0, "structure_in_r²SCAN": {"point_group_within_0.1_Å": "1", "in_words": "One As lies between the sites, with 1 C at 1.84 Å, 1 C at 2.00 Å, 1 C at 2.15 Å and 3 Si at 2.30 to 2.44 Å. One Si lies between the sites, with 2 C at 1.74 to 1.85 Å, 2 Si at 2.29 to 2.38 Å and 1 As at 2.30 Å. A site of Si, which in the perfect crystal has 4 neighbours at a mean 1.89 Å, is empty, with 4 C at 1.95 to 2.15 Å from its middle. The host's other largest moves are Si by 0.30 Å.", "nearest_atoms_Å": ["Si -0.65 0.05 -0.98", "As 0.79 -0.26 0.79", "C -1.89 1.20 -0.58", "C -0.13 0.20 2.31", "C -0.17 -1.67 -0.52", "C 1.44 1.11 -0.51", "Si -1.83 1.27 -2.52", "Si -0.07 -1.68 -2.51", "Si 3.07 0.19 0.16", "Si 1.48 -2.53 0.20"]}, "Bader_charges_and_volumes_in_r²SCAN": "As +0.63 e and 12.0 Å³; Si +2.51 e and 5.4 Å³", "elastic_dipole_eV": {"r²SCAN": [29.2, 25.9, 14.7, -3.5, 1.5, -6.4], "HSE06": [27.9, 25.4, 13.7, -3.8, 1.1, -7.0], "PBEsol": [28.7, 26.5, 12.7, -2.9, 0.6, -6.2]}, "relaxation_volume_Å3": {"r²SCAN": 16.4, "HSE06": 15.3, "PBEsol": 16.3}, "relaxation_volume_with_the_Fermi_level_at_the_conduction_band_Å3": {"r²SCAN": 17.5, "HSE06": 16.5, "PBEsol": 16.9}}, "hop": {"largest_moves_between_its_ends": "Si by (1.3, 0.8, 1.0) Å and As by (0.8, -0.5, 0.9) Å", "barrier_eV": {"r²SCAN": 2.16, "HSE06": 1.89, "PBEsol": 1.51}, "migration_dipole_eV": {"r²SCAN": [-13.1, -16.4, -15.1, -3.5, 1.5, -6.4], "HSE06": [-14.2, -16.7, -16.4, -3.8, 1.1, -7.0], "PBEsol": [-12.3, -14.5, -15.1, -2.9, 0.6, -6.2]}, "migration_volume_Å3": {"r²SCAN": -10.5, "HSE06": -10.9, "PBEsol": -10.1}, "slopes_of_the_barrier": {"meV_per_%_of_biaxial_strain": {"(0 0 1)": {"r²SCAN": 268, "HSE06": 275, "PBEsol": 235}}, "meV_per_%_of_strain_under_uniaxial_stress": {"[1 0 0]": {"r²SCAN": 87, "HSE06": 94, "PBEsol": 78}, "[1 1 0]": {"r²SCAN": 184, "HSE06": 190, "PBEsol": 164}, "[0 1 0]": {"r²SCAN": 51, "HSE06": 43, "PBEsol": 33}}}, "classical_rates_with_an_assumed_prefactor_of_1e13_per_s": {"at_400_°C": {"log10_of_hops_per_s": {"r²SCAN": -3.1, "HSE06": -1.2, "PBEsol": 1.7}, "factor_at_1_GPa_of_pressure": {"r²SCAN": 3.1, "HSE06": 3.2, "PBEsol": 3.0}, "range_of_the_methods_in_decades": 4.8}, "at_1000_°C": {"log10_of_hops_per_s": {"r²SCAN": 4.5, "HSE06": 5.5, "PBEsol": 7.0}, "factor_at_1_GPa_of_pressure": {"r²SCAN": 1.8, "HSE06": 1.9, "PBEsol": 1.8}, "range_of_the_methods_in_decades": 2.6}}}, "agreement_of_the_methods": "Each of the defect's volumes and slopes has 3 methods. Of the 9 that aren't close to zero, they agree on every sign, and their range is a median 7% of the largest size.", "series_in_r²SCAN": {"hydrostatic_pressure": {"volume_change_%": [-1.5, 0.0, 1.5], "pressure_GPa": [3.51, 0.0, -3.3], "lowest_form": {"mean_distance_from_As_to_its_4_nearest_Si_Å": [2.199, 2.208, 2.218]}, "saddle": {"mean_distance_from_As_to_its_2_nearest_C_Å": [1.907, 1.917, 1.927]}, "barrier_eV": [1.929, 2.156, 2.375]}, "biaxial_strain_on_(0 0 1)": {"strain_%": [-2.0, -1.0, 0.0, 1.0, 2.0], "stress_GPa": [-13.58, -6.51, 0.0, 5.98, 11.45], "volume_change_per_unit_strain": 1.82, "lowest_form": {"mean_distance_from_As_to_its_4_nearest_Si_Å": [2.188, 2.198, 2.208, 2.219, 2.231]}, "saddle": {"mean_distance_from_As_to_its_2_nearest_C_Å": [1.896, 1.906, 1.917, 1.929, 1.94]}, "barrier_eV": [1.654, 1.896, 2.156, 2.43, 2.712]}, "uniaxial_stress_along_[1 0 0]_unless_another_is_named": {"strain_%": [-1.0, 0.0, 1.0], "stress_GPa": [-5.12, 0.0, 4.86], "volume_change_per_unit_strain": 0.73, "lowest_form": {"direction": ["[1 0 0]", null, "[0 1 0]"], "mean_distance_from_As_to_its_4_nearest_Si_Å": [2.205, 2.208, 2.214]}, "saddle": {"direction": ["[1 1 0]", null, "[0 1 0]"], "mean_distance_from_As_to_its_2_nearest_C_Å": [1.912, 1.917, 1.922]}, "barrier_eV": [2.036, 2.156, 2.264]}}, "run_times": ["r²SCAN relaxation and search for lower states of the perfect supercell, in the DFT code (160 atoms): 68 s on 8 vCPUs (AMD EPYC).", "r²SCAN relaxation and search for lower states, in the DFT code (161 atoms): 109 s on 8 vCPUs (AMD EPYC).", "r²SCAN relaxations and searches for lower states under strain of the perfect supercell, in the DFT code, 5 runs (160 atoms): 83 to 167 s each on 8 vCPUs (AMD EPYC).", "r²SCAN relaxations and searches for lower states under strain, in the DFT code (161 atoms): 670 s on 8 vCPUs (AMD EPYC).", "r²SCAN saddle search and search for lower states, in the DFT code (161 atoms): 626 s on 8 vCPUs (AMD EPYC).", "r²SCAN saddle searches and searches for lower states under strain, in the DFT code (161 atoms): 845 s on 8 vCPUs (AMD EPYC).", "HSE06 relaxation and search for lower states of the perfect supercell, in the DFT code (160 atoms): 23 s on one H100.", "HSE06 relaxation and search for lower states, in the DFT code (161 atoms): 32 s on one H200.", "HSE06 saddle search and search for lower states, in the DFT code (161 atoms): 29 s on one H200.", "PBEsol relaxation and search for lower states of the perfect supercell, in the DFT code (160 atoms): 33 s on 8 vCPUs (AMD EPYC).", "PBEsol relaxation and search for lower states, in the DFT code (161 atoms): 61 s on 8 vCPUs (AMD EPYC).", "PBEsol saddle search and search for lower states, in the DFT code (161 atoms): 83 s on 8 vCPUs (AMD EPYC)."]}